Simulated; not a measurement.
{"material": "Pnma PdGe(101) on I4/mcm Ta₂Si(112)", "family": "joints between two conductors", "design": {"substrate": "Ta2Si", "film": "PdGe", "fit": 1}, "method": "One abrupt interface between two stoichiometric slabs in vacuum, at 0 K, with the film strained to the substrate. Indices are on the axes of each space group's standard setting. Each crystal was relaxed beforehand in r²SCAN+rVV10 in VASP. The learned potential PET-MAD ranked its faces and endings, and with D3 chose the arrangement, and but for magnetic metals and some other magnets set the film's thinning and inner displacements and each slab's far face, which DFT holds as they are. r²SCAN+rVV10 in our DFT code (PAW, 480 eV, dipole correction) relaxed up to 6 Å on each side of the interface, and the same atoms of each slab alone, for up to three pairs of endings. The values are those of the pair with the highest work of separation less the cost of its two cuts, which is the potential's less what the bare slabs gain in DFT.", "check_against_measurements": {"summary": "The works were compared with published values for 30 pairs. The 6 pairs of solid elements, whose values rest on estimated surface energies, were 0.27 J/m² off (root mean square), but the 24 of a metal on a carbide, nitride or boride, mostly measured as liquid drops and then raised by 28% (the median by which the solid metals' calculated surface energies exceed their liquids' measured surface tensions), were 1.3 J/m² too high on average, and their differences hardly beat predicting none (1.15 against 1.26 J/m²). The work functions of 41 faces, nearly all of elements, were 0.31 eV off, and 0.11 eV too low on average. Works between other compounds, and the distance, are unchecked. About a fifth of the library was added after this comparison: most of its magnets, ordered alloys and semimetals, every crystal of over 24 atoms, and those with Pr, Nd or a noble gas.", "properties": {"work of separation": {"bar": "missed, with an error in a change of 1.18 J/m², against a bar of 0.45 and 1.44 for predicting no change", "least_change_taken_as_resolved": "1.45 J/m²"}, "contact potential": {"bar": "missed, with an error in a change of 0.41 eV, against a bar of 0.30 and 0.82 for predicting no change", "least_change_taken_as_resolved": "0.45 eV"}}}, "warnings": ["Nothing tests how far the two crystals would react in time, or whether this interface could be grown. Other faces, endings or oxygen contents can give very different values."], "caution": "Some of these results are doubtful; see the notes after them.", "substrate": {"formula": "Ta2Si", "space_group": "I4/mcm", "lattice_lengths_A": [6.152, 6.152, 5.042], "face": "(112)", "cells_in_the_ending": 1, "outer_planes_before_relaxing": "Ta, Ta at 0.8 Å, Ta₂Si₂ at 1.5 Å, Ta at 2.2 Å", "on_the_relaxed_bare_face": "each element's outermost atom lies at a depth of 0.0 Å for Ta and 1.0 Å for Si", "bare_work_function_eV": 3.82}, "film": {"formula": "PdGe", "space_group": "Pnma", "lattice_lengths_A": [5.766, 3.518, 6.301], "face": "(101)", "cells_in_the_ending": 1, "outer_planes_before_relaxing": "Pd₂Ge, Ge at 0.9 Å, Ge at 1.8 Å, Pd₂Ge at 2.6 Å", "on_the_relaxed_bare_face": "each element's outermost atom lies at a depth of 0.0 Å for Ge and 0.0 Å for Pd", "note": "The lattice lengths are the unstrained crystal's, and the bare levels the strained film's.", "bare_work_function_eV": 4.73}, "fit": "3 cells of PdGe(101) on 2 of Ta₂Si(112), with [10-1] along [1-10], in 87.5 Å² and 144 atoms; the film is strained by +1.9% and −4.7% in the plane and +2.1% along its normal", "values": {"work_of_separation_J_per_m2": 3.37, "shortest_distance_across_A": 2.5, "contact_potential_eV": 0.91}, "standard_errors": {"work_of_separation_J_per_m2": 0.16, "contact_potential_eV": 0.15, "shortest_distance_across_A": 0.02}, "definitions": {"work_of_separation_J_per_m2": "The energy to part the interface into two relaxed slabs, with the film still strained.", "shortest_distance_across_A": "The shortest distance between an atom of the substrate and one of the film.", "contact_potential_eV": "The film's work function less the substrate's, on the bare faces that join.", "standard_errors": "Rough allowances for tied endings, a field in a slab, charge in r²SCAN's bands or a semimetal's gap on the k-mesh. They aren't statistical, and leave out the method's own error."}, "search": ["the learned potential PET-MAD, with D3's dispersion, relaxed 48 placings of 6 pairs of endings, and has a work of separation of 3.56 J/m² for this one", "Ta₂Si ends, before relaxing and in one cell of its face, in Ta, Ta at 0.8 Å, Ta₂Si₂ at 1.5 Å, Ta at 2.2 Å", "PdGe ends, before relaxing and in one cell of its face, in Pd₂Ge, Ge at 0.9 Å, Ge at 1.8 Å, Pd₂Ge at 2.6 Å"], "other_endings": ["in the same DFT with Ta₂Si ending in Ta, Ta₂Si₂ at 0.7 Å, Ta at 1.4 Å, Ta at 2.2 Å, which ranks 0.08 J/m² behind: contact potential +0.61 eV and work of separation 3.12 J/m², with a bare work function of 4.12 eV for Ta₂Si and Pd–Si nearest across (its joined cell's furthest atom, of Ge, moved 1.29 Å; less sure, for a rearranged joined cell and the start of a reaction or of mixing)", "in the same DFT with Ta₂Si ending in Ta, Ta₂Si₂ at 0.7 Å, Ta at 1.4 Å, Ta at 2.2 Å and PdGe ending in Ge, Pd₂Ge at 0.8 Å, Pd₂Ge at 2.5 Å, which ranks 0.13 J/m² behind: contact potential +0.74 eV and work of separation 3.04 J/m², with a bare work function of 4.12 eV for Ta₂Si, a bare work function of 4.86 eV for PdGe and Pd–Si nearest across (its joined cell's furthest atom, of Ge, moved 1.00 Å)", "another pair of endings ties with the first, in this ranking or in the potential's alone, so its values could have come first"], "bonding": "shortest distance across 2.50 Å (Ge–Ta, the film's atom first); contacts within 1.17 times their covalent radii and 0.7 Å of both atoms' shortest: Ge–Ta 14.9 per nm² at 2.50–3.17 Å, Pd–Si 3.4 per nm² at 2.56–2.60 Å, Ge–Si 1.1 per nm² at 2.65 Å, Pd–Ta 19.4 per nm² at 2.73–3.26 Å", "structure": {"cell_A": [[0.0, 8.701, 0.0], [-10.056, 0.0, 0.0], [0.0, 0.0, 38.4]], "symbols": "Ta Ta Si Si Ta Ta Ta Ta Si Si Ta Ta Ta Ta Si Si Ta Ta Ta Ta Si Si Ta Ta Ta Ta Si Si Ta Ta Ta Ta Si Si Ta Ta Ta Ta Si Si Ta Ta Ta Ta Si Si Ta Ta Ta Ta Si Si Ta Ta Ta Ta Si Si Ta Ta Ta Ta Si Si Ta Ta Ta Ta Si Si Ta Ta Pd Pd Ge Ge Ge Ge Pd Pd Pd Pd Ge Ge Ge Ge Pd Pd Pd Pd Ge Ge Ge Ge Pd Pd Pd Pd Ge Ge Ge Ge Pd Pd Pd Pd Ge Ge Ge Ge Pd Pd Pd Pd Ge Ge Ge Ge Pd Pd Pd Pd Ge Ge Ge Ge Pd Pd Pd Pd Ge Ge Ge Ge Pd Pd Pd Pd Ge Ge Ge Ge Pd Pd", "substrate_atoms": 72, "positions_from_the_learned_potential_A": [[-4.25, 0.84, 7.12], [-4.26, 3.52, 7.12], [-1.73, 8.66, 6.85], [-1.73, 4.39, 6.85], [-0.48, 6.53, 7.74], [-1.87, 2.18, 8.29], [-3.14, 5.11, 9.07], [-3.14, 7.95, 9.07], [-0.64, 4.32, 9.11], [-0.64, 0.03, 9.11], [-4.3, 2.18, 9.83], [-0.69, 6.53, 10.54], [-1.89, 0.79, 11.26], [-1.89, 3.56, 11.25], [-4.41, 8.69, 11.25], [-4.41, 4.36, 11.25], [-3.14, 6.53, 11.95], [-4.44, 2.18, 12.71], [-0.65, 5.1, 13.42], [-0.65, 7.95, 13.42], [-3.16, 4.35, 13.42], [-3.16, 0.0, 13.42], [-1.86, 2.17, 14.09], [-3.25, 6.53, 14.91], [-4.46, 0.78, 15.55], [-4.47, 3.59, 15.59], [-1.92, 8.69, 15.57], [-1.92, 4.34, 15.57], [-0.62, 6.51, 16.26], [-2.0, 2.16, 16.98], [-3.2, 5.0, 17.74], [-3.25, 7.94, 17.68], [-0.7, 4.22, 17.81], [-0.77, 0.06, 17.89], [-4.43, 2.19, 18.3], [-0.66, 6.45, 18.97], [-9.28, 0.84, 7.12], [-9.28, 3.52, 7.12], [-6.75, 8.66, 6.85], [-6.76, 4.39, 6.85], [-5.51, 6.53, 7.74], [-6.9, 2.18, 8.29], [-8.17, 5.11, 9.07], [-8.17, 7.95, 9.07], [-5.67, 4.32, 9.11], [-5.67, 0.03, 9.11], [-9.33, 2.18, 9.83], [-5.72, 6.53, 10.54], [-6.92, 0.79, 11.26], [-6.92, 3.56, 11.25], [-9.43, 8.69, 11.25], [-9.44, 4.36, 11.25], [-8.17, 6.53, 11.95], [-9.47, 2.18, 12.71], [-5.67, 5.1, 13.42], [-5.67, 7.95, 13.42], [-8.19, 4.35, 13.42], [-8.19, 0.0, 13.42], [-6.88, 2.18, 14.1], [-8.26, 6.53, 14.91], [-9.48, 0.75, 15.6], [-9.46, 3.56, 15.57], [-6.97, 8.7, 15.59], [-6.96, 4.39, 15.6], [-5.65, 6.55, 16.3], [-6.99, 2.21, 16.99], [-8.29, 5.14, 17.77], [-8.28, 7.95, 17.8], [-5.73, 4.43, 17.85], [-5.75, 0.07, 17.76], [-9.35, 2.13, 18.35], [-5.67, 6.74, 19.19], [-5.3, 4.96, 31.44], [-3.63, 0.62, 31.42], [-5.3, 2.5, 31.55], [-5.3, 7.45, 31.0], [-3.63, 5.4, 29.76], [-3.62, 1.67, 29.22], [-5.3, 3.5, 28.92], [-3.63, 7.83, 28.92], [-5.3, 0.99, 27.3], [-3.63, 5.31, 27.26], [-5.3, 7.21, 27.09], [-5.3, 3.48, 26.47], [-3.63, 1.37, 25.45], [-3.71, 6.38, 24.85], [-5.33, 8.25, 24.58], [-3.73, 3.89, 24.61], [-5.41, 5.75, 22.97], [-3.69, 1.33, 22.99], [-5.29, 3.27, 22.6], [-5.51, 8.14, 21.96], [-3.2, 6.41, 19.96], [-3.32, 2.39, 20.67], [-4.87, 4.31, 20.33], [-3.78, 0.05, 20.36], [-8.65, 4.96, 31.44], [-6.98, 0.62, 31.42], [-8.66, 2.5, 31.55], [-8.66, 7.45, 31.0], [-6.98, 5.4, 29.76], [-6.98, 1.67, 29.22], [-8.65, 3.5, 28.92], [-6.98, 7.83, 28.92], [-8.66, 0.99, 27.3], [-6.98, 5.31, 27.26], [-8.66, 7.21, 27.09], [-8.65, 3.48, 26.47], [-6.98, 1.37, 25.45], [-6.94, 6.36, 24.89], [-8.61, 8.25, 24.65], [-6.98, 3.85, 24.63], [-8.48, 5.71, 23.02], [-6.87, 1.4, 22.98], [-8.62, 3.17, 22.68], [-8.38, 8.28, 22.12], [-7.13, 5.67, 20.93], [-7.01, 2.99, 19.65], [-9.08, 4.28, 20.42], [-7.03, 0.52, 20.04], [-1.95, 4.96, 31.44], [-0.28, 0.62, 31.42], [-1.95, 2.5, 31.55], [-1.95, 7.45, 31.0], [-0.27, 5.4, 29.76], [-0.27, 1.67, 29.22], [-1.95, 3.5, 28.92], [-0.28, 7.83, 28.92], [-1.95, 0.99, 27.3], [-0.27, 5.31, 27.26], [-1.95, 7.21, 27.09], [-1.95, 3.48, 26.47], [-0.27, 1.37, 25.45], [-0.24, 6.38, 24.85], [-1.97, 8.25, 24.66], [-0.17, 3.88, 24.61], [-2.01, 5.77, 23.17], [-0.27, 1.29, 22.99], [-1.97, 3.23, 22.92], [-1.98, 8.24, 22.08], [-0.26, 6.26, 21.49], [-0.56, 2.32, 20.65], [-1.93, 4.43, 20.66], [-9.94, 8.68, 20.34]], "relaxed_positions_A": [[-4.25, 0.84, 7.12], [-4.26, 3.52, 7.12], [-1.73, 8.66, 6.85], [-1.73, 4.39, 6.85], [-0.48, 6.53, 7.74], [-1.87, 2.18, 8.29], [-3.14, 5.11, 9.07], [-3.14, 7.95, 9.07], [-0.64, 4.32, 9.11], [-0.64, 0.03, 9.11], [-4.3, 2.18, 9.83], [-0.69, 6.53, 10.54], [-1.89, 0.79, 11.26], [-1.89, 3.56, 11.25], [-4.41, 8.69, 11.25], [-4.41, 4.36, 11.25], [-3.14, 6.53, 11.95], [-4.44, 2.18, 12.71], [-0.65, 5.1, 13.42], [-0.65, 7.95, 13.42], [-3.16, 4.35, 13.42], [-3.16, 0.0, 13.42], [-1.87, 2.17, 14.13], [-3.2, 6.52, 14.9], [-4.44, 0.75, 15.57], [-4.46, 3.62, 15.63], [-1.91, 8.69, 15.6], [-1.9, 4.34, 15.61], [-0.61, 6.52, 16.28], [-1.98, 2.15, 17.02], [-3.17, 4.98, 17.81], [-3.21, 7.93, 17.73], [-0.68, 4.22, 17.84], [-0.75, 0.05, 17.91], [-4.39, 2.21, 18.35], [-0.59, 6.43, 18.97], [-9.28, 0.84, 7.12], [-9.28, 3.52, 7.12], [-6.75, 8.66, 6.85], [-6.76, 4.39, 6.85], [-5.51, 6.53, 7.74], [-6.9, 2.18, 8.29], [-8.17, 5.11, 9.07], [-8.17, 7.95, 9.07], [-5.67, 4.32, 9.11], [-5.67, 0.03, 9.11], [-9.33, 2.18, 9.83], [-5.72, 6.53, 10.54], [-6.92, 0.79, 11.26], [-6.92, 3.56, 11.25], [-9.43, 8.69, 11.25], [-9.44, 4.36, 11.25], [-8.17, 6.53, 11.95], [-9.47, 2.18, 12.71], [-5.67, 5.1, 13.42], [-5.67, 7.95, 13.42], [-8.19, 4.35, 13.42], [-8.19, 0.0, 13.42], [-6.9, 2.18, 14.16], [-8.21, 6.53, 14.9], [-9.47, 0.73, 15.63], [-9.44, 3.59, 15.58], [-6.95, 8.69, 15.65], [-6.93, 4.39, 15.63], [-5.63, 6.55, 16.35], [-6.96, 2.22, 17.05], [-8.28, 5.15, 17.77], [-8.29, 7.95, 17.83], [-5.71, 4.45, 17.9], [-5.71, 0.07, 17.8], [-9.35, 2.13, 18.38], [-5.52, 6.8, 19.3], [-5.24, 4.93, 31.48], [-3.57, 0.59, 31.47], [-5.24, 2.47, 31.6], [-5.24, 7.42, 31.04], [-3.56, 5.37, 29.81], [-3.56, 1.64, 29.26], [-5.23, 3.47, 28.96], [-3.56, 7.8, 28.96], [-5.24, 0.97, 27.35], [-3.56, 5.28, 27.3], [-5.24, 7.18, 27.13], [-5.24, 3.46, 26.51], [-3.56, 1.34, 25.5], [-3.67, 6.36, 24.87], [-5.28, 8.22, 24.59], [-3.63, 3.88, 24.65], [-5.36, 5.79, 22.91], [-3.65, 1.31, 23.04], [-5.24, 3.31, 22.63], [-5.39, 8.23, 21.91], [-3.08, 6.41, 20.06], [-3.39, 2.45, 20.77], [-4.91, 4.35, 20.33], [-3.52, 0.08, 20.4], [-8.59, 4.93, 31.48], [-6.92, 0.59, 31.47], [-8.59, 2.47, 31.6], [-8.59, 7.42, 31.04], [-6.91, 5.37, 29.81], [-6.91, 1.64, 29.26], [-8.59, 3.47, 28.96], [-6.92, 7.8, 28.96], [-8.59, 0.97, 27.35], [-6.91, 5.28, 27.3], [-8.59, 7.18, 27.13], [-8.59, 3.46, 26.51], [-6.91, 1.34, 25.5], [-6.88, 6.34, 24.9], [-8.55, 8.24, 24.66], [-6.9, 3.85, 24.65], [-8.47, 5.72, 23.04], [-6.81, 1.4, 23.01], [-8.55, 3.19, 22.7], [-8.34, 8.33, 22.12], [-7.18, 5.81, 20.88], [-7.01, 2.98, 19.7], [-9.04, 4.3, 20.39], [-7.03, 0.5, 19.99], [-1.88, 4.93, 31.48], [-0.21, 0.59, 31.47], [-1.89, 2.47, 31.6], [-1.89, 7.42, 31.04], [-0.21, 5.37, 29.81], [-0.21, 1.64, 29.26], [-1.88, 3.47, 28.96], [-0.21, 7.8, 28.96], [-1.89, 0.97, 27.35], [-0.21, 5.28, 27.3], [-1.89, 7.18, 27.13], [-1.89, 3.46, 26.51], [-0.21, 1.34, 25.5], [-0.18, 6.36, 24.89], [-1.91, 8.22, 24.71], [-0.15, 3.86, 24.67], [-1.95, 5.74, 23.19], [-0.2, 1.3, 23.06], [-1.91, 3.21, 22.93], [-1.87, 8.23, 22.19], [-0.24, 6.27, 21.48], [-0.42, 2.33, 20.77], [-1.86, 4.35, 20.62], [-9.97, 8.69, 20.37]], "largest_force_eV_per_A": 0.048}, "notes_on_the_results": {"warnings": ["The joined cell has rearranged, moving an atom of Ge in PdGe by 1.2 Å, and another search could end elsewhere."]}, "run_times": ["structure search with the learned potential PET-MAD and D3 (144 atoms): 304 s on 16 vCPUs (Intel Xeon).", "r²SCAN+rVV10 relaxation of a slab in our DFT code, 7 runs (72 to 144 atoms): 60 to 467 s each on 16 vCPUs (AMD EPYC).", "r²SCAN+rVV10 single point of a slab in our DFT code, 7 runs (72 to 144 atoms): 40 to 431 s each on 16 vCPUs (AMD EPYC, Intel Xeon)."]}